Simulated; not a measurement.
{"series": "Core levels after adsorption of the hydrides of Si, P, S and Cl on Ru(0001), with a quarter layer of O in hcp hollows (2×2)", "what_changes": "the element", "about": "These values are gathered from the members' own records, and the series may have further members that aren't given here. A pair of members is compared in the methods that have both. The methods disagree on it if two put it in opposite orders, each by more than any stated margin, and it's otherwise too close to tell if one is within that margin. Signs are counted likewise. A percentage is null where the mean size is within the margin. Agreement between methods doesn't show that they're right.", "quantities": [{"quantity": "shift of the named atom's line from the free molecule's, in eV", "methods_and_checks": ["Plane-wave PAW DFT in VASP 6.6.1, as the difference of total energies with and without a core hole, corrected on a surface for the hole's periodic images. Each functional takes the same structure, which r²SCAN+rVV10 in our DFT code relaxed, mostly from a learned potential's proposal. Each element's binding energies are tied to one measured line, so the functionals' agreement on their size shows little, and it's their changes between members that test them. The runs have a frozen core, and on our test molecules r²SCAN's 2p shifts of Al, Si, P and S were on average 6 to 7% larger than all-electron PySCF's, by up to 0.6 eV, and some metals' were off by as large a share or more. A small shift whose initial- and final-state parts nearly cancel can be off by a larger one. A member with unlike atoms of an element gives the sort that its note names. Unless the quantity names an element, that atom can be of another element from one member to the next, as the one that binds comes first. Outside metals each face has its own zero, its vacuum level, so a change of binding energy between faces includes that of their potentials, and spectra wouldn't show it as it stands. Members can differ in their site and coverage, and their own records have the known errors."], "members": [{"member": "PH3", "note": "2p3/2 of P in PH3, bonded to 3 H, and to Ru of the surface; counted from free PH3's P bonded to 3 H; its sort is unchecked against measurements", "r²SCAN": -1.33, "RPBE": -1.5, "PBEsol": -1.3}, {"member": "H2S", "note": "2p3/2 of S in H2S, bonded to 2 H, and to Ru of the surface; counted from free H2S's S bonded to 2 H", "r²SCAN": -1.23, "RPBE": -1.42, "PBEsol": -1.2}, {"member": "HCl", "note": "2p3/2 of Cl in HCl, bonded to H, and to Ru of the surface; counted from free HCl's Cl bonded to H", "r²SCAN": -1.82, "RPBE": -2.01, "PBEsol": -1.83}], "agreement": {"margin": 0.1, "all methods": {"on_each_member's_sign": {"agree": 3, "disagree": 0}, "on_each_pair's_order": {"agree": 2, "disagree": 0, "too_close_to_tell": 1}}, "RPBE against r²SCAN": {"on_each_member's_sign": {"agree": 3, "disagree": 0}, "on_each_pair's_order": {"agree": 2, "disagree": 0, "too_close_to_tell": 1}, "mean_difference": -0.183, "mean_absolute_difference_as_percent_of_the_mean_size": 12.6, "mean_absolute_difference_in_changes_between_members_as_percent_of_their_mean_size": 3.4}, "PBEsol against r²SCAN": {"on_each_member's_sign": {"agree": 3, "disagree": 0}, "on_each_pair's_order": {"agree": 2, "disagree": 0, "too_close_to_tell": 1}, "mean_difference": 0.0167, "mean_absolute_difference_as_percent_of_the_mean_size": 1.6, "mean_absolute_difference_in_changes_between_members_as_percent_of_their_mean_size": 6.8}}}, {"quantity": "shift from the substrate's own line, of a surface atom that the species has changed, in eV", "methods_and_checks": ["Plane-wave PAW DFT in VASP 6.6.1, as the difference of total energies with and without a core hole, corrected on a surface for the hole's periodic images. Each functional takes the same structure, which r²SCAN+rVV10 in our DFT code relaxed, mostly from a learned potential's proposal. Each element's binding energies are tied to one measured line, so the functionals' agreement on their size shows little, and it's their changes between members that test them. The runs have a frozen core, and on our test molecules r²SCAN's 2p shifts of Al, Si, P and S were on average 6 to 7% larger than all-electron PySCF's, by up to 0.6 eV, and some metals' were off by as large a share or more. A small shift whose initial- and final-state parts nearly cancel can be off by a larger one. A member with unlike atoms of an element gives the sort that its note names. Unless the quantity names an element, that atom can be of another element from one member to the next, as the one that binds comes first. Outside metals each face has its own zero, its vacuum level, so a change of binding energy between faces includes that of their potentials, and spectra wouldn't show it as it stands. Members can differ in their site and coverage, and their own records have the known errors."], "members": [{"member": "PH3", "note": "3d5/2 of surface Ru bonded to 9 Ru, and to P of the species; its sort is unchecked against measurements", "r²SCAN": -0.36, "RPBE": -0.33, "PBEsol": -0.34}, {"member": "H2S", "note": "3d5/2 of surface Ru bonded to 9 Ru, and to S of the species", "r²SCAN": -0.35, "RPBE": -0.32, "PBEsol": -0.31}, {"member": "HCl", "note": "3d5/2 of surface Ru bonded to 9 Ru, and to Cl of the species", "r²SCAN": -0.39, "RPBE": -0.36, "PBEsol": -0.33}], "agreement": {"margin": 0.1, "all methods": {"on_each_member's_sign": {"agree": 3, "disagree": 0}, "on_each_pair's_order": {"agree": 0, "disagree": 0, "too_close_to_tell": 3}}, "RPBE against r²SCAN": {"on_each_member's_sign": {"agree": 3, "disagree": 0}, "on_each_pair's_order": {"agree": 0, "disagree": 0, "too_close_to_tell": 3}, "mean_difference": 0.03, "mean_absolute_difference_as_percent_of_the_mean_size": 8.2, "mean_absolute_difference_in_changes_between_members_as_percent_of_their_mean_size": null}, "PBEsol against r²SCAN": {"on_each_member's_sign": {"agree": 3, "disagree": 0}, "on_each_pair's_order": {"agree": 0, "disagree": 0, "too_close_to_tell": 3}, "mean_difference": 0.04, "mean_absolute_difference_as_percent_of_the_mean_size": 10.9, "mean_absolute_difference_in_changes_between_members_as_percent_of_their_mean_size": null}}}]}